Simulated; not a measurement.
{"property": "core-level binding energies and their shifts (XPS)", "molecule": "Al(tBu)3", "molecule_name": "tris(tert-butyl)aluminium", "structure_from": "One conformer of a single free molecule, which r²SCAN+rVV10 in our DFT code relaxed from the learned potential OrbMol's. Some such vapours are largely dimers, and some of these compounds may never have been made.", "series": ["Core levels of compounds of Al, as free molecules, changing the ligands"], "definition": "A binding energy is the energy that takes one electron out of that atom's core shell, with the other electrons relaxed and the nuclei held, as in the main line of an X-ray photoelectron spectrum (XPS). It counts from the vacuum level. A shift is this line less the other, so that a positive one is a higher binding energy. Its initial-state part is the change in the depth of the shell's Kohn–Sham level without a hole, and its final-state part is the rest, which is negative where the hole is better screened. Satellites, multiplets and vibrations are left out.", "method": "Plane-wave PAW DFT in VASP 6.6.1, in r²SCAN, HSE06, RPBE and PBEsol, all on that one structure, with a cutoff of 450 eV, real-space projectors, Gaussian smearing of 0.05 eV and a cube 18 Å wide, with the Coulomb kernel cut off. The PAW files are Al_GW, C and H. Each energy is the difference of two self-consistent total energies, with and without the hole (ΔSCF). The hole is spherical and has no spin, and the rest of the core is frozen. The runs have no spin. The electron leaves the molecule. With a hole the bands' fillings are held, with few or no empty bands, so VASP's warnings of too few bands and of their order are expected. The energy is minimised until a step gains under 3 meV, or for at most 40 steps (twice, if those still gain over 30), in PBEsol from the ground state's orbitals, and then in each other functional from the last one's. That aims at the state which grows out of the ground state, though where the hole pulls an empty level down, electrons can drift into it. Charges are Bader's, from critic2, and count the hole's own. They're only a rough guide to a shift, since a hole makes its atom's basin swell, and the border between two atoms of one element moves easily.", "scale": "The calculation gives only differences, so each functional is made to match one measured line of each element, which no shift depends on: Al 2p3/2 at 72.7 eV from the Fermi level in aluminium (as given by Preobrajenski et al., 2021), with HSE06 made to match r²SCAN on AlCl3 gas instead; C 1s at 290.84 eV in CH4 gas (as given by Wang and Chong, 2025). ", "known_errors": "Our lab check was on free molecules. r²SCAN missed 90 measured shifts between two gases or two atoms of one by 0.14 eV on average, or 7% of their mean size (HSE06 by 0.16 eV, RPBE by 0.21 eV and PBEsol by 0.17 eV), and by 0.8 at most, and had the right sign in 86 of the 86 of 0.2 eV or more. That met our own marks. It didn't cover all of this molecule's elements. The scale of Al is set in a metallic crystal, and carries over to other materials less well. On such scales r²SCAN's binding energies of gases were off from measurements by -0.1 to +0.1 eV for Sn, -1.2 to -0.3 eV for Ti, -1.1 to -0.3 eV for Cr, +0.3 to +0.4 eV for Fe and +0.2 to +0.9 eV for Co (at most 0.3%), and no other element was tested. A distance between such a line and another element's has that error too, and shifts between like compounds should be surer. On the molecules by which we chose the PAW files, r²SCAN's shifts differed on average from those of all-electron PySCF, whose whole core relaxes, by 0.15 eV for Al (6%; 6 molecules; 0.09 eV in the final-state part alone) and 0.05 eV for C (1%; 10 molecules; 0.03 eV in the final-state part alone). A line also depends on its structure: bonds 0.02 Å shorter moved one molecule's Hf 4f by 0.22 eV.", "lines": [{"line": "Al 2p3/2", "atom": "Al1", "which_is": "Al bonded to 3 C", "atoms_like_it_with_itself": 1, "bond_lengths_ang": {"C": [2.0, 2.0, 2.0]}, "binding_energy_eV": {"r²SCAN": 78.66, "HSE06": 78.65, "RPBE": 78.65, "PBEsol": 78.65}, "shifts": [{"from": "free AlCl3's Al bonded to 3 Cl", "eV": {"r²SCAN": -3.98, "HSE06": -3.99, "RPBE": -3.74, "PBEsol": -3.75}, "initial-state_part_in_r²SCAN_eV": -3.35, "final-state_part_in_r²SCAN_eV": -0.63}], "in_r²SCAN": {"bader_charge_without_and_with_the_hole_e": [2.18, 2.05]}}, {"line": "C 1s", "atom": "C2", "which_is": "C bonded to 3 H and C", "atoms_like_it_with_itself": 9, "bond_lengths_ang": {"H": [1.09, 1.09, 1.1], "C": [1.53]}, "binding_energy_eV": {"r²SCAN": 290.04, "HSE06": 290.06, "RPBE": 290.0, "PBEsol": 290.07}, "shifts": [{"from": "free CH4's C bonded to 4 H", "eV": {"r²SCAN": -0.8, "HSE06": -0.78, "RPBE": -0.84, "PBEsol": -0.77}, "initial-state_part_in_r²SCAN_eV": 0.18, "final-state_part_in_r²SCAN_eV": -0.98}], "in_r²SCAN": {"bader_charge_without_and_with_the_hole_e": [0.01, -1.08], "range_of_the_like_atoms'_initial-state_shifts_from_this_one_eV": [-0.01, 0.2]}}, {"line": "C 1s", "atom": "C3", "which_is": "C bonded to 3 C and Al", "atoms_like_it_with_itself": 3, "bond_lengths_ang": {"C": [1.53, 1.53, 1.54], "Al": [2.0]}, "binding_energy_eV": {"r²SCAN": 289.39, "HSE06": 289.46, "RPBE": 289.37, "PBEsol": 289.58}, "shifts": [{"from": "free CH4's C bonded to 4 H", "eV": {"r²SCAN": -1.45, "HSE06": -1.38, "RPBE": -1.47, "PBEsol": -1.26}, "initial-state_part_in_r²SCAN_eV": 0.26, "final-state_part_in_r²SCAN_eV": -1.71}], "in_r²SCAN": {"bader_charge_without_and_with_the_hole_e": [-0.54, -1.24]}}], "agreement_of_the_functionals": {"shifts_whose_sign_they_agree_on": 3, "shifts_whose_sign_they_disagree_on": 0, "their_mean_span": "0.17 eV, or 8% of the shifts' mean size"}, "structure": {"about": "In Å. The atoms with lines are numbered.", "atoms": ["Al1 0.00 0.00 0.00", "C2 -2.68 0.72 1.01", "C3 -0.27 0.29 -1.96", "C -0.95 0.60 2.78", "C -1.19 0.94 1.31", "C -0.86 2.43 1.11", "H 0.09 0.76 3.09", "H -1.58 1.23 3.42", "H -1.20 -0.44 3.01", "H -1.05 2.77 0.09", "H -1.49 3.05 1.77", "H 0.18 2.67 1.35", "H -3.29 1.32 1.70", "H -2.97 -0.32 1.15", "H -2.95 1.02 0.00", "C -0.09 -1.00 -2.78", "C 0.85 1.27 -2.36", "C -1.61 0.92 -2.36", "H -0.87 -1.73 -2.55", "H -0.17 -0.77 -3.85", "H 0.87 -1.47 -2.61", "H 0.76 2.24 -1.85", "H 1.85 0.88 -2.15", "H 0.81 1.48 -3.44", "H -1.62 1.13 -3.44", "H -2.45 0.26 -2.15", "H -1.79 1.87 -1.85", "C 2.54 0.27 1.17", "C 1.67 -0.89 0.65", "C 2.47 -1.64 -0.42", "C 1.41 -1.86 1.80", "H 2.05 0.83 1.97", "H 2.81 0.98 0.38", "H 3.48 -0.12 1.58", "H 1.93 -2.51 -0.81", "H 3.41 -2.01 0.01", "H 2.74 -1.01 -1.27", "H 2.36 -2.27 2.18", "H 0.80 -2.72 1.49", "H 0.90 -1.39 2.65"]}, "run_times": ["the ground state of a molecule in VASP, in PBEsol and then RPBE and then r²SCAN and then HSE06 (40 atoms): 330 s on 16 vCPUs (AMD EPYC).", "a core hole of a molecule in VASP, in PBEsol and then RPBE and then r²SCAN and then HSE06, 3 runs (40 atoms): 274 to 337 s each on 16 vCPUs (AMD EPYC, Intel Xeon)."]}